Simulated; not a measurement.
{"formula": "Ag2Zn3", "space_group": "C2/m", "property": "Bader charges", "method": {"name": "r²SCAN, with Bader's analysis of the density", "program": "our DFT code", "known_error": "In our tests on over 100 crystals, our DFT code's and VASP's mean charges of an element differed by 0.01 e in the median, and by about 0.3 e at most, in perchlorates, where our DFT code's match a calculation with all the electrons."}, "notes": ["A Bader charge is not an oxidation state: in a salt it's usually smaller, and in an alloy it also counts how the atoms share the space.", "Our own script averages the atoms' charges, and gives any maximum of the density on a bond between two like atoms of a non-metal or metalloid to those atoms.", "Electrons between the atoms, as in an electride, count as an atom's unless the density has a maximum there."], "values": {"mean_charges_e": {"Ag": -0.24, "Zn": 0.16}, "mean_basin_volumes_Å3": {"Ag": 17.6, "Zn": 13.7}}, "structure": {"cell": {"a": 9.783, "b": 3.072, "c": 6.998, "beta": 133.62}, "sites": [["Ag", "4i", 0.1938, 0, 0.7811], ["Zn", "2a", 0, 0, 0], ["Zn", "4i", 0.3999, 0, 0.6154]], "relaxed_in": "r²SCAN", "starting_structure": "a calculated one from the Alexandria database"}, "ground_state": {"method": "r²SCAN", "program": "our DFT code", "energy_above_hull_meV_per_atom": 27, "magnetic_order": "none"}, "run_times": {"this_property": ["Our DFT code, r²SCAN single point with Bader charges (5 atoms, 1,176 k-points): 29 s on 4 vCPUs (AMD EPYC)."]}}